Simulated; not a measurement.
{"formula": "Ba2SnTe3", "space_group": "C2/c", "property": "electronic permittivity and Born charges", "method": {"name": "HSE06 perturbation theory, with the ions held, on the structure from r²SCAN+rVV10", "program": "dft", "known_error": "In our tests of HSE06 on 19 crystals without moments, the electronic permittivity was typically 2% from the measured one, and at worst 35% too low."}, "notes": ["The indices and the reflectance, at normal incidence, hold well below the gap and above the vibrations, and the polarisability is by Clausius and Mossotti's relation. A single permittivity is a mean over directions, and the single index and the reflectance follow from the mean electronic permittivity. The principal indices are listed lowest first, and the birefringence is their spread.", "Tensors have x along a and y in the plane of a and b, and a Born tensor is that of the atom at its site's listed position, with a row for each direction of the field. An element's sites are numbered in the structure's order.", "The structure's stability wasn't tested in HSE06.", "The values leave out spin–orbit coupling.", "The remaining notes are on the crystal's structure and ground state.", "The gap in r²SCAN+rVV10 is typically 20 to 30% too narrow, by our tests."], "caution": "Some of these results are doubtful; see the notes after them.", "structure": {"cell": {"a": 15.257, "b": 6.917, "c": 9.625, "beta": 108.39}, "sites": [["Ba", "8f", 0.1691, 0.0009, 0.0845], ["Sn", "4e", 0, 0.474, 0.25], ["Te", "4e", 0, 0.0443, 0.25], ["Te", "8f", 0.155, 0.4994, 0.5776]], "relaxed_in": "r²SCAN+rVV10", "starting_structure": "a calculated one from the Alexandria database"}, "values": {"electronic_permittivity": 7.51, "refractive_index": 2.74, "principal_refractive_indices": [2.687, 2.691, 2.839], "birefringence": 0.152, "reflectance_below_the_gap": 0.216, "electronic_polarisability_Å3_per_formula_unit": 39.4, "electronic_permittivity_tensor": [[7.32, 0, -0.24], [0, 7.22, 0], [-0.24, 0, 7.98]], "born_charges_e": [{"site": "Ba", "mean": 2.53, "tensor": [[2.73, -0.04, 0.14], [-0.12, 2.51, 0.44], [0.14, 0.05, 2.35]]}, {"site": "Sn", "mean": 3.55, "tensor": [[3.29, 0, -0.52], [0, 2.69, 0], [-0.52, 0, 4.68]]}, {"site": "Te1", "mean": -2.64, "tensor": [[-2.36, 0, -0.03], [0, -3.31, 0], [-0.03, 0, -2.27]]}, {"site": "Te2", "mean": -2.99, "tensor": [[-3.2, 0.05, 0.13], [0.1, -2.21, -0.27], [0.13, -0.09, -3.55]]}]}, "ground_state": {"method": "r²SCAN+rVV10", "program": "dft", "energy_above_hull_meV_per_atom": 51, "magnetic_order": "none"}, "notes_on_the_results": {"notes": ["Those differ slightly, which adds to the error of any difference between the runs, and can by itself fail a check.", "The field's first k-mesh was too coarse, so HSE06's response is from a finer one."]}, "run_times": {"this_property": ["HSE06 single point (12 atoms, 12 k-points): 22 s on 16 vCPUs (Intel Xeon).", "HSE06 DFPT permittivity and Born charges with their ground state (12 atoms, 12 k-points): 9.3 min on 32 vCPUs (AMD EPYC).", "r²SCAN DFPT permittivity and Born charges with their ground state (12 atoms, 12 k-points): 81 s on 16 vCPUs (Intel Xeon).", "r²SCAN DFPT permittivity and Born charges with their ground state (12 atoms, 36 k-points, further k-points of its own for the field's response): 8 s on one H100 GPU.", "HSE06 DFPT permittivity and Born charges with their ground state (12 atoms, 36 k-points, further k-points of its own for the field's response): 10 min on 32 vCPUs (Intel Xeon).", "Together these used 11 vCPU-hours and 8 s of an H100."]}}